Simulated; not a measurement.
{"formula": "Co2RhPd", "space_group": "P4/mmm", "property": "electric field gradients and quadrupole couplings", "method": {"name": "r²SCAN", "program": "our DFT code", "known_error": "In our tests on 74 crystals, none a known magnet or with a U, 83 quadrupole couplings lay typically 10% from the measured ones, but small ones can be far off, and in four salts with nearly degenerate d orbitals Fe's Mössbauer splittings were mostly 1.6 to 3 times too large."}, "notes": ["The gradients are for atoms at rest. Vzz is the tensor's principal value of largest size. A coupling is the size of eQVzz/h, for the isotope's tabulated quadrupole moment Q (Stone, IAEA, INDC(NDS)-0833, 2021).", "The gradient at Pd is what is left of large parts that cancel. In our repeats of gradients over 0.3 × 10²¹ V/m² that passed our other checks, our DFT code's and VASP's sizes differed by over a quarter at 3 of 36 sites of Pd and 12 of 55 of Pt.", "The gradients are those of the magnetic state, whose order, uneven filling of the orbitals or slight distortion can give a site a gradient or an asymmetry that the structure's symmetry forbids. Where it makes a site's atoms differ, the largest is given. An NQR line leaves out the hyperfine field of that order, which would split it.", "The remaining notes are on the crystal's structure and ground state.", "r²SCAN puts the magnetic metals Cr, Fe and Co too low in energy beside many of their compounds, so one that has been made can seem unstable, most of all where that element is among its competing phases.", "r²SCAN can give a metal moments that are too large, or that the real one lacks, and can choose the wrong order."], "caution": "Some of these results are doubtful; see the notes after them.", "values": {"sites": {"Co": {"Vzz_1e21_V_per_m2": 2.88, "asymmetry": 0.0, "Vzz_axis": "along c", "isotope": "59Co", "quadrupole_coupling_size_MHz": 29.3, "highest_NQR_line_MHz": 6.27}, "Rh": {"Vzz_1e21_V_per_m2": 0.23, "asymmetry": 0.0}, "Pd": {"Vzz_1e21_V_per_m2": 3.21, "asymmetry": 0.0, "isotope": "105Pd", "quadrupole_coupling_size_MHz": 51.1, "highest_NQR_line_MHz": 15.3}}}, "structure": {"cell": {"a": 2.685, "c": 7.217}, "sites": [["Co", "2g", 0, 0, 0.2437], ["Rh", "1c", 0.5, 0.5, 0], ["Pd", "1d", 0.5, 0.5, 0.5]], "relaxed_in": "r²SCAN", "starting_structure": "a calculated one from the Alexandria database"}, "ground_state": {"method": "r²SCAN", "program": "our DFT code", "energy_above_hull_meV_per_atom": 49, "magnetic_order": "ferromagnetic"}, "notes_on_the_results": {"notes": ["By Löwdin's projections, Co's d orbitals hold 7.59 electrons, and dxy + dx²−y² − (dxz + dyz)/2 − dz² is +0.14, with z along the axis of Vzz. These counts move charge from anions to cations, so they compare only between sites with like neighbours, and to about 0.03 electron. A positive imbalance makes Vzz more positive, but uneven p orbitals, which aren't counted, often outweigh it.", "At Rh and Pd, a coarser mesh of k-points may change the gradient by up to a quarter, or by 0.04 × 10²¹ V/m² where it is small.", "The remaining notes are on the crystal's structure and ground state.", "The ground state leaves out spin–orbit coupling, which is strong on Rh, and can change or remove the moments, and with them the order and any gap."]}, "run_times": {"this_property": ["Our DFT code, r²SCAN single point with electric field gradients, 2 runs (4 atoms, spin-polarised): 31 s (7,200 k-points) and 2.0 min (18,502 k-points) on 16 vCPUs (Intel Xeon).", "Our DFT code, r²SCAN single point (4 atoms, 3,888 k-points, spin-polarised): 64 s on 4 vCPUs (AMD EPYC).", "Together these used 45 vCPU-minutes."]}}